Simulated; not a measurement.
{"series": "TiCpCl* → Ti(Cp)* + Cl* (Cp is cyclopentadienyl, C5H5), on the clean faces of conductors", "what_changes": "the face", "about": "These values are gathered from the members' own records, and the series may have further members that aren't given here. A pair of members is compared in the methods that have both. The methods disagree on it if two put it in opposite orders, each by more than any stated margin, and it's otherwise too close to tell if one is within that margin. Signs are counted likewise. A percentage is null where the mean size is within the margin. Agreement between methods doesn't show that they're right.", "quantities": [{"quantity": "the reaction's energy, in eV", "methods_and_checks": ["Plane-wave PAW DFT. rev-vdW-DF2 made the structures and vibrations, from starts that learned potentials proposed, and r²SCAN+rVV10, optB88-vdW and RPBE are single points on those structures. optB88-vdW is close kin to rev-vdW-DF2, so their agreement shows little, and RPBE has no dispersion, so it binds large fragments too weakly. A star marks what is adsorbed. Each fragment is alone in its cell on a clean face, where a film that grows is crowded and rough. Energies are electronic, with no zero-point energy unless they say so. Against 9 binding energies of H, O and small molecules on Ru, Rh and Ir, derived from measurements, the mean absolute error was 0.33 eV (29% of the mean size) in rev-vdW-DF2, 0.49 (43%) in r²SCAN+rVV10, 0.33 (29%) in optB88-vdW and 0.29 (25%) in RPBE. In rev-vdW-DF2, all of them were too strong. RPBE's error is mostly that of NH₃ and two alkanes, which it binds too weakly or not at all. In rev-vdW-DF2, 7 differences between them of over 0.2 eV (0.61 on average) were 25% off, and 100% had the right sign. So rev-vdW-DF2 missed our pass mark (0.2 eV and 25%, with differences under 50% off and 85% right in sign). Trends between faces are barely tested. No measured case had a halogen, a precursor or a large ligand, or was on Mo or a compound. In all 26 whole reactions that were checked against tabulated enthalpies (of metal halides, carbonyls and RuO₄), all four methods put the way from the gaseous precursor to the film too far uphill, by a mean 1.6 to 1.9 eV a molecule (47% to 57% of the mean size). Their spread doesn't show this error, and how it's shared among the steps is unknown."], "members": [{"member": "Al₃Ti(110)", "rev-vdW-DF2": 0.14, "r²SCAN+rVV10": -0.07, "optB88-vdW": 0.13, "RPBE": -0.11}, {"member": "C49-TiSi₂(021)", "note": "TiCpCl* moves an atom of the slab by 1.51 Å, so it doesn't simply lie on the face as that was cut.", "rev-vdW-DF2": -0.25, "r²SCAN+rVV10": -0.27, "optB88-vdW": -0.16, "RPBE": -0.49}, {"member": "C54-TiSi₂(111)", "rev-vdW-DF2": -0.13, "r²SCAN+rVV10": -0.14, "optB88-vdW": -0.12, "RPBE": -0.32}, {"member": "C54-TiSi₂(131)", "rev-vdW-DF2": 0.8, "r²SCAN+rVV10": 0.77, "optB88-vdW": 0.76, "RPBE": 0.64}, {"member": "TiN(100)", "rev-vdW-DF2": 1.29, "r²SCAN+rVV10": 1.13, "optB88-vdW": 1.24, "RPBE": 0.75}, {"member": "TiSi(210)", "rev-vdW-DF2": 0.98, "r²SCAN+rVV10": 0.9, "optB88-vdW": 0.95, "RPBE": 0.79}, {"member": "Ti₅Si₃(0001)", "note": "TiCpCl* has no spin in r²SCAN+rVV10, which would make the slab a stronger magnet. Its energy includes rev-vdW-DF2's change with spin less the clean slab's, of -0.04 eV. TiCpCl* had the program's warning on its electronic state: unconfirmed state. Ti(Cp)* has no spin in r²SCAN+rVV10, which would make the slab a stronger magnet. Its energy includes rev-vdW-DF2's change with spin less the clean slab's, of -0.05 eV. Cl* has no spin in r²SCAN+rVV10, which would make the slab a stronger magnet. Its energy includes rev-vdW-DF2's change with spin less the clean slab's, of -0.03 eV. Cl* had the program's warning on its electronic state: unconfirmed state.", "rev-vdW-DF2": -0.61, "r²SCAN+rVV10": -0.62, "optB88-vdW": -0.65, "RPBE": -1.1}, {"member": "γ-TiAl(110)", "note": "TiCpCl* has a moment, but r²SCAN+rVV10 would make the whole slab a magnet. So that method ran without spin, and its energy includes rev-vdW-DF2's change with spin, of -0.00 eV. TiCpCl* has a moment in RPBE that differs from rev-vdW-DF2's by over 2 μB, so that energy may include the slab's own magnetism. Ti(Cp)* has a moment, but r²SCAN+rVV10 would make the whole slab a magnet. So that method ran without spin, and its energy includes rev-vdW-DF2's change with spin, of -0.03 eV.", "rev-vdW-DF2": 0.23, "r²SCAN+rVV10": 0.34, "optB88-vdW": 0.22, "RPBE": 0.11}], "agreement": {"margin": 0.05, "all methods but RPBE": {"on_each_member's_sign": {"agree": 7, "disagree": 1}, "on_each_pair's_order": {"agree": 27, "disagree": 0, "too_close_to_tell": 1}}, "all methods": {"on_each_member's_sign": {"agree": 7, "disagree": 1}, "on_each_pair's_order": {"agree": 26, "disagree": 0, "too_close_to_tell": 2}}, "r²SCAN+rVV10 against rev-vdW-DF2": {"on_each_member's_sign": {"agree": 7, "disagree": 1}, "on_each_pair's_order": {"agree": 28, "disagree": 0}, "mean_difference": -0.0513, "mean_absolute_difference_as_percent_of_the_mean_size": 14.2, "mean_absolute_difference_in_changes_between_members_as_percent_of_their_mean_size": 14.4}, "optB88-vdW against rev-vdW-DF2": {"on_each_member's_sign": {"agree": 8, "disagree": 0}, "on_each_pair's_order": {"agree": 27, "disagree": 0, "too_close_to_tell": 1}, "mean_difference": -0.01, "mean_absolute_difference_as_percent_of_the_mean_size": 6.3, "mean_absolute_difference_in_changes_between_members_as_percent_of_their_mean_size": 6.0}, "RPBE against rev-vdW-DF2": {"on_each_member's_sign": {"agree": 7, "disagree": 1}, "on_each_pair's_order": {"agree": 27, "disagree": 0, "too_close_to_tell": 1}, "mean_difference": -0.273, "mean_absolute_difference_as_percent_of_the_mean_size": 49.2, "mean_absolute_difference_in_changes_between_members_as_percent_of_their_mean_size": 21.6}}}, {"quantity": "the barrier, as the rise from the reactants to the highest of them, the top and the products, in eV", "methods_and_checks": ["Plane-wave PAW DFT. rev-vdW-DF2 made the structures and vibrations, from starts that learned potentials proposed, and r²SCAN+rVV10, optB88-vdW and RPBE are single points on those structures. optB88-vdW is close kin to rev-vdW-DF2, so their agreement shows little, and RPBE has no dispersion, so it binds large fragments too weakly. A star marks what is adsorbed. Each fragment is alone in its cell on a clean face, where a film that grows is crowded and rough. Energies are electronic, with no zero-point energy unless they say so. Against 15 barriers of small molecules on Ru, Rh, Ir and NiAl, derived from measurements (three are those of functionals that match molecular beams, one of them RPBE), the mean absolute error was 0.41 eV (46% of the mean size) in rev-vdW-DF2, 0.50 (55%) in r²SCAN+rVV10, 0.35 (39%) in optB88-vdW and 0.16 (18%) in RPBE. On average rev-vdW-DF2 put the 7 from the gas 0.56 eV (77%) too low, the 5 splittings on the surface 0.29 eV (31%) too low and the 3 recombinations 0.28 eV (22%) too high. In rev-vdW-DF2, 29 differences between them of over 0.2 eV (0.87 on average) were 58% off, and 86% had the right sign. So rev-vdW-DF2 missed our pass mark (0.2 eV and 25%, with differences under 50% off and 85% right in sign). RPBE met it. Trends between faces are barely tested. No measured case had a halogen, a precursor or a large ligand, or was on Mo or a silicide. In all 26 whole reactions that were checked against tabulated enthalpies (of metal halides, carbonyls and RuO₄), all four methods put the way from the gaseous precursor to the film too far uphill, by a mean 1.6 to 1.9 eV a molecule (47% to 57% of the mean size). Their spread doesn't show this error, and how it's shared among the steps is unknown."], "members": [{"member": "Al₃Ti(110)", "note": "The top has a moment in r²SCAN+rVV10 that differs from rev-vdW-DF2's by over 2 μB, so that energy may include the slab's own magnetism.", "rev-vdW-DF2": 0.38, "r²SCAN+rVV10": 0.21, "optB88-vdW": 0.36, "RPBE": 0.28}, {"member": "C49-TiSi₂(021)", "note": "TiCpCl* moves an atom of the slab by 1.51 Å, so it doesn't simply lie on the face as that was cut. On a rigid slab the saddle has no imaginary mode, so its lowest one is left out of the rates. The top moves an atom of the slab by 1.17 Å, so it doesn't simply lie on the face as that was cut. ", "rev-vdW-DF2": 0.6, "r²SCAN+rVV10": 0.69, "optB88-vdW": 0.6, "RPBE": 0.49}, {"member": "C54-TiSi₂(111)", "rev-vdW-DF2": 0.26, "r²SCAN+rVV10": 0.3, "optB88-vdW": 0.25, "RPBE": 0.21}, {"member": "C54-TiSi₂(131)", "rev-vdW-DF2": 1.14, "r²SCAN+rVV10": 1.14, "optB88-vdW": 1.1, "RPBE": 0.99}, {"member": "TiN(100)", "rev-vdW-DF2": 1.49, "r²SCAN+rVV10": 1.41, "optB88-vdW": 1.45, "RPBE": 1.13}, {"member": "TiSi(210)", "rev-vdW-DF2": 1.02, "r²SCAN+rVV10": 0.9, "optB88-vdW": 0.95, "RPBE": 0.79}, {"member": "Ti₅Si₃(0001)", "note": "TiCpCl* has no spin in r²SCAN+rVV10, which would make the slab a stronger magnet. Its energy includes rev-vdW-DF2's change with spin less the clean slab's, of -0.04 eV. TiCpCl* had the program's warning on its electronic state: unconfirmed state. Ti(Cp)* has no spin in r²SCAN+rVV10, which would make the slab a stronger magnet. Its energy includes rev-vdW-DF2's change with spin less the clean slab's, of -0.05 eV. Cl* has no spin in r²SCAN+rVV10, which would make the slab a stronger magnet. Its energy includes rev-vdW-DF2's change with spin less the clean slab's, of -0.03 eV. Cl* had the program's warning on its electronic state: unconfirmed state. The top has no spin in r²SCAN+rVV10, which would make the slab a stronger magnet. Its energy includes rev-vdW-DF2's change with spin less the clean slab's, of -0.02 eV. The top had the program's warning on its electronic state: unconfirmed state.", "rev-vdW-DF2": 0.44, "r²SCAN+rVV10": 0.5, "optB88-vdW": 0.42, "RPBE": 0.11}, {"member": "γ-TiAl(110)", "note": "TiCpCl* has a moment, but r²SCAN+rVV10 would make the whole slab a magnet. So that method ran without spin, and its energy includes rev-vdW-DF2's change with spin, of -0.00 eV. TiCpCl* has a moment in RPBE that differs from rev-vdW-DF2's by over 2 μB, so that energy may include the slab's own magnetism. Ti(Cp)* has a moment, but r²SCAN+rVV10 would make the whole slab a magnet. So that method ran without spin, and its energy includes rev-vdW-DF2's change with spin, of -0.03 eV. The top has a moment, but r²SCAN+rVV10 would make the whole slab a magnet. So that method ran without spin, and its energy includes rev-vdW-DF2's change with spin, of -0.01 eV. The top has a moment in RPBE that differs from rev-vdW-DF2's by over 2 μB, so that energy may include the slab's own magnetism.", "rev-vdW-DF2": 0.45, "r²SCAN+rVV10": 0.56, "optB88-vdW": 0.45, "RPBE": 0.43}], "agreement": {"margin": 0.05, "all methods but RPBE": {"on_each_member's_sign": {"agree": 8, "disagree": 0}, "on_each_pair's_order": {"agree": 26, "disagree": 1, "too_close_to_tell": 1}}, "all methods": {"on_each_member's_sign": {"agree": 8, "disagree": 0}, "on_each_pair's_order": {"agree": 24, "disagree": 3, "too_close_to_tell": 1}}, "r²SCAN+rVV10 against rev-vdW-DF2": {"on_each_member's_sign": {"agree": 8, "disagree": 0}, "on_each_pair's_order": {"agree": 26, "disagree": 1, "too_close_to_tell": 1}, "mean_difference": -0.00875, "mean_absolute_difference_as_percent_of_the_mean_size": 11.6, "mean_absolute_difference_in_changes_between_members_as_percent_of_their_mean_size": 24.3}, "optB88-vdW against rev-vdW-DF2": {"on_each_member's_sign": {"agree": 8, "disagree": 0}, "on_each_pair's_order": {"agree": 27, "disagree": 0, "too_close_to_tell": 1}, "mean_difference": -0.025, "mean_absolute_difference_as_percent_of_the_mean_size": 3.5, "mean_absolute_difference_in_changes_between_members_as_percent_of_their_mean_size": 5.5}, "RPBE against rev-vdW-DF2": {"on_each_member's_sign": {"agree": 8, "disagree": 0}, "on_each_pair's_order": {"agree": 25, "disagree": 2, "too_close_to_tell": 1}, "mean_difference": -0.169, "mean_absolute_difference_as_percent_of_the_mean_size": 23.4, "mean_absolute_difference_in_changes_between_members_as_percent_of_their_mean_size": 29.4}}}]}